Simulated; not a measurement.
{"formula": "Ba8In2Bi", "space_group": "C2/m", "property": "electric field gradients and quadrupole couplings", "method": {"name": "r²SCAN", "program": "dft", "known_error": "These runs use the DFT code's usual PAW data, as the ground state did."}, "notes": ["Spin–orbit coupling is left out, which can move the gradients at and beside In and Bi. In our tests it moved some heavy elements' by next to nothing, and Bi's in Bi₂Se₃ by over half.", "The gradients are those of the magnetic state, whose order, uneven filling of the orbitals or slight distortion can give a site a gradient or an asymmetry that the structure's symmetry forbids. Where it makes a site's atoms differ, the largest is given. An NQR line leaves out the hyperfine field of that order, which would split it."], "caution": "Some of these results are doubtful; see the notes after them.", "values": {"sites": {"Ba1": {"Vzz_1e21_V_per_m2": 6.62, "asymmetry": 0.58, "isotope": "137Ba", "quadrupole_coupling_size_MHz": 37.8, "highest_NQR_line_MHz": 19.9}, "Ba2": {"Vzz_1e21_V_per_m2": -1.66, "asymmetry": 0.72, "isotope": "137Ba", "quadrupole_coupling_size_MHz": 9.49, "highest_NQR_line_MHz": 5.13}, "Ba3": {"Vzz_1e21_V_per_m2": 3.36, "asymmetry": 0.6, "isotope": "137Ba", "quadrupole_coupling_size_MHz": 19.2, "highest_NQR_line_MHz": 10.2}, "Ba4": {"Vzz_1e21_V_per_m2": 5.5, "asymmetry": 0.99, "isotope": "137Ba", "quadrupole_coupling_size_MHz": 31.4, "highest_NQR_line_MHz": 18.1}, "In": {"Vzz_1e21_V_per_m2": -8.33, "asymmetry": 0.6, "isotope": "115In", "quadrupole_coupling_size_MHz": 155, "highest_NQR_line_MHz": 25.1}, "Bi": {"Vzz_1e21_V_per_m2": 13.2, "asymmetry": 0.14, "Vzz_axis": "at 84° to its shortest bond (to Ba)", "isotope": "209Bi", "quadrupole_coupling_size_MHz": 135, "highest_NQR_line_MHz": 22.5}}}, "structure": {"cell": {"a": 21.949, "b": 6.012, "c": 8.46, "beta": 107.76}, "sites": [["Ba", "4i", 0.0965, 0, 0.441], ["Ba", "4i", 0.1664, 0, 0.9645], ["Ba", "4i", 0.2905, 0, 0.6842], ["Ba", "4i", 0.4703, 0, 0.2098], ["In", "4i", 0.3186, 0, 0.2962], ["Bi", "2a", 0, 0, 0]], "relaxed_in": "r²SCAN", "starting_structure": "a calculated one from the Alexandria database"}, "ground_state": {"method": "r²SCAN", "program": "dft", "energy_above_hull_meV_per_atom": null, "magnetic_order": "ferrimagnetic", "kind_of_order_is_decided_in_this_method": false}, "notes_on_the_results": {"notes": ["The gradients are for atoms at rest. Vzz is the tensor's principal value of largest size. A coupling is the size of eQVzz/h, for the isotope's tabulated quadrupole moment Q (Stone, IAEA, INDC(NDS)-0833, 2021, and for Bi arXiv:2503.19488). A site's number counts its element's sites in the structure's order.", "At Ba1, Ba2, Ba3, Ba4 and In, a coarser mesh of k-points may change the gradient by up to a quarter, or by 0.04 × 10²¹ V/m² where it is small.", "Where the asymmetry is near 1, Vzz's sign and axis say little.", "The remaining notes are on the crystal's structure and ground state.", "The magnetic order is undecided, since a rougher run with opposed spins, which are slight within the atomic spheres, ended near or below parallel spins and wasn't followed up. DFT often gives a metal weak moments that the real one lacks, so this one's may not be real.", "We don't give the energy above the hull, which is in doubt."]}, "run_times": {"this_property": ["r²SCAN single point with electric field gradients (11 atoms, 405 k-points, spin-polarised): 1.7 min on 16 vCPUs (Intel Xeon).", "r²SCAN single point with electric field gradients on a coarser k-mesh as a check (11 atoms, 200 k-points, spin-polarised): 62 s on 16 vCPUs (Intel Xeon).", "Together these used 44 vCPU-minutes."]}}